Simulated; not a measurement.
{"formula": "CePdGeH", "space_group": "P4/nmm", "property": "magnetic ground state among collinear orders", "method": {"name": "r²SCAN", "program": "dft", "known_error": "On compounds of Ce, Yb and the actinides in our tests, it told rightly whether a magnet has a net moment or is an antiferromagnet in 29 of 41, and gave moments to 30 of 43 that have no magnetic order. Its competing phases and elements may have used any of our builds. Put on one zero, their energies agreed within 0.13 meV per atom in nine of ten, but about one magnetic run in fifty ended in another state."}, "notes": ["The moments are spins alone, and a site's is that within a sphere whose radius is about 0.4 of its atom's shortest bond.", "r²SCAN leaves the 4f electron of trivalent Ce at the Fermi level, which can make an insulator a metal. A partly filled 4f shell has several states in r²SCAN, and a calculation can end in one that is up to 0.1 eV per atom above the lowest.", "r²SCAN can give a metal moments that are too large, or that the real one lacks, and can choose the wrong order.", "The moment on Ce is the spin alone, without the orbital moment, which opposes the spin and is usually larger."], "caution": "Some of these results are doubtful; see the notes after them.", "values": {"magnetic_order": "antiferromagnetic", "kind_of_order_is_decided_in_this_method": false, "net_moment_μB_per_formula_unit": 0.0, "site_moments_μB": {"Ce": [0.87, -0.87]}, "list_of_orders_from_another_structure_or_filling": [{"order": "spins opposed in half of the Ce–Ce pairs at 3.77 Å, half at 5.90 Å, all at 5.92 Å and none at 7.44 Å", "energy_meV_per_magnetic_atom": -56}, {"order": "spins opposed in half of the Ce–Ce pairs at 3.77 Å, half at 5.90 Å, all at 5.92 Å and all at 7.44 Å", "energy_meV_per_magnetic_atom": -56}, {"order": "spins opposed in half of the Ce–Ce pairs at 3.77 Å, half at 5.90 Å, none at 5.92 Å and none at 7.44 Å", "energy_meV_per_magnetic_atom": -11.5}, {"order": "spins opposed in half of the Ce–Ce pairs at 3.77 Å, half at 5.90 Å, none at 5.92 Å and all at 7.44 Å", "energy_meV_per_magnetic_atom": -9.2}, {"order": "parallel spins", "energy_meV_per_magnetic_atom": 0}, {"order": "spins opposed in all of the Ce–Ce pairs at 3.77 Å, none at 5.90 Å, none at 5.92 Å and all at 7.44 Å", "energy_meV_per_magnetic_atom": 17.8}, {"order": "the ground state's order (spins opposed in all of the Ce–Ce pairs at 3.77 Å, all at 5.90 Å, none at 5.92 Å and none at 7.44 Å)", "energy_meV_per_magnetic_atom": 21}]}, "structure": {"origin_choice": 2, "cell": {"a": 4.204, "c": 7.569}, "sites": [["Ce", "2c", 0.25, 0.25, 0.3393], ["Pd", "2a", 0.75, 0.25, 0], ["Ge", "2c", 0.25, 0.25, 0.8123], ["H", "2b", 0.75, 0.25, 0.5]], "relaxed_in": "r²SCAN", "starting_structure": "a calculated one, made by putting other elements into a structure from the Materials Project or the Crystallography Open Database and relaxing it with the learned potential PET-OMat"}, "ground_state": {"method": "r²SCAN", "program": "dft", "energy_above_hull_meV_per_atom": 8}, "notes_on_the_results": {"notes": ["By their coarse meshes of k-points, the list's energies can be several meV off.", "The magnetic order is undecided, since the lowest states are too close to rank with confidence. One of them has a net moment of 1.0 μB per formula unit, and the values are for another. Spins are opposed in all of the Ce–Ce pairs at 3.84 Å and in none at 4.20 Å. The spins form alternating (001) layers, 2.4 to 5.1 Å apart.", "This is the lowest state found from nine collinear starts. The list's distances and energies, per Ce, are from rougher runs with fewer k-points, on the structure to which parallel spins first relaxed. With the two compared states relaxed and with the full k-points, this state lies 2.5 meV per Ce below parallel spins. The order that is lowest in the list ends 3.8 meV per Ce above this one. The list leaves out further states, from +6.7 up.", "Parallel spins gain 75 meV per Ce by a distortion that changes the crystal's symmetry, to which an opposed order led, and the comparison allows for that. Much of that gain may come from another filling of the f orbitals, and not from the atoms' moves.", "A distortion to a lower symmetry strains the crystal by up to 0.3%, which is averaged out in the structure that is given.", "The list is from before parallel spins gained 75 meV per Ce, so its differences hold much of that gain, and aren't couplings of the spins."]}}